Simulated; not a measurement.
{"formula": "Ba2PtAu3Ge4", "space_group": "P-4m2", "property": "electric field gradients and quadrupole couplings", "method": {"name": "r²SCAN", "program": "dft", "known_error": "These runs use's own PAW data, which differ from the ground state's."}, "notes": ["The gradients are for atoms at rest. Vzz is the tensor's principal value of largest size. A coupling is the size of eQVzz/h, for the isotope's tabulated quadrupole moment Q (Stone, IAEA, INDC(NDS)-0833, 2021). A site's number counts its element's sites in the structure's order.", "Spin–orbit coupling is left out, which can move the gradients at and beside Pt and Au. In our tests it moved some heavy elements' by next to nothing, and Bi's in Bi₂Se₃ by over half.", "We haven't compared a gradient at Pt with measurement, so the known error doesn't cover it."], "caution": "Some of these results are doubtful; see the notes after them.", "values": {"sites": {"Ba": {"Vzz_1e21_V_per_m2": 0.91, "asymmetry": 0.85, "isotope": "137Ba", "quadrupole_coupling_size_MHz": 5.17, "highest_NQR_line_MHz": 2.88}, "Pt": {"Vzz_1e21_V_per_m2": 9.51, "asymmetry": 0.0}, "Au1": {"Vzz_1e21_V_per_m2": 6.43, "asymmetry": 0.0, "Vzz_axis": "along c", "isotope": "197Au", "quadrupole_coupling_size_MHz": 85.0, "highest_NQR_line_MHz": 42.5}, "Au2": {"Vzz_1e21_V_per_m2": 3.31, "asymmetry": 0.3, "Vzz_axis": "along c (towards a neighbouring Ge)", "isotope": "197Au", "quadrupole_coupling_size_MHz": 43.7, "highest_NQR_line_MHz": 22.2}, "Ge1": {"Vzz_1e21_V_per_m2": -9.91, "asymmetry": 0.0, "isotope": "73Ge", "quadrupole_coupling_size_MHz": 47.0, "highest_NQR_line_MHz": 7.83}, "Ge2": {"Vzz_1e21_V_per_m2": -9.62, "asymmetry": 0.0, "isotope": "73Ge", "quadrupole_coupling_size_MHz": 45.6, "highest_NQR_line_MHz": 7.6}, "Ge3": {"Vzz_1e21_V_per_m2": 1.58, "asymmetry": 0.86, "isotope": "73Ge", "quadrupole_coupling_size_MHz": 7.5, "highest_NQR_line_MHz": 1.17}}}, "structure": {"cell": {"a": 4.623, "c": 10.472}, "sites": [["Ba", "2g", 0, 0.5, 0.25], ["Pt", "1a", 0, 0, 0], ["Au", "1b", 0.5, 0.5, 0], ["Au", "2g", 0, 0.5, 0.6255], ["Ge", "1c", 0.5, 0.5, 0.5], ["Ge", "1d", 0, 0, 0.5], ["Ge", "2g", 0, 0.5, 0.8851]], "relaxed_in": "r²SCAN", "starting_structure": "a calculated one from the Alexandria database"}, "ground_state": {"method": "r²SCAN", "program": "dft", "energy_above_hull_meV_per_atom": 55, "magnetic_order": "none"}, "notes_on_the_results": {"notes": ["By Löwdin's projections in the DFT code, Au1's d orbitals hold 9.58 electrons, and dxy + dx²−y² − (dxz + dyz)/2 − dz² is −0.02, with z along the axis of Vzz; Au2's d orbitals hold 9.55 electrons, and dxy + dx²−y² − (dxz + dyz)/2 − dz² is −0.03, with z along the axis of Vzz. These counts move charge from anions to cations, so they compare only between sites with like neighbours, and to about 0.03 electron. A positive imbalance makes Vzz more positive, but uneven p orbitals, which aren't counted, often outweigh it.", "The gradient at Pt is what is left of large parts that cancel.", "The gradient at Au1 and Au2 is less sure than the known error says. Those of linear gold(I) were 11 to 38% too small, and those of square-planar gold(III) up to 1.9 mm/s off, most of all where the measured one is near zero.", "At Ba, Pt, Ge1, Ge2 and Ge3, a coarser mesh of k-points may change the gradient by up to a quarter, or by 0.04 × 10²¹ V/m² where it is small.", "Where the asymmetry is near 1, Vzz's sign and axis say little."]}, "run_times": {"this_property": ["r²SCAN single point with electric field gradients (10 atoms, 1,800 k-points): 2.9 min on 4 vCPUs (Intel Xeon).", "r²SCAN single point with electric field gradients on a coarser k-mesh as a check (10 atoms, 784 k-points): 32 s on 4 vCPUs (Intel Xeon).", "r²SCAN single point (10 atoms, 384 k-points): 46 s on 4 vCPUs (AMD EPYC).", "Together these used 17 vCPU-minutes."]}}